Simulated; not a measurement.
{"formula": "LaPtGa", "space_group": "Pnma", "property": "plasma frequency and Fermi velocity", "method": {"name": "r²SCAN", "program": "Our DFT code and BoltzTraP2 26.3.1", "known_error": "In our tests on 28 metals, its plasma frequencies missed the measured ones by 13% in the median and were mostly too high, most of all in the magnets Fe and FeSn, at 1.7 and 2.6 times the measured."}, "notes": ["BoltzTraP2 interpolated the bands from 2430 irreducible k-points. The sums over the Fermi surface are at 300 K, without spin–orbit coupling. The plasma frequency is Drude's, unscreened. All electrons are taken to have one mean free path λ, which isn't calculated. Correlations that make electrons heavier are left out."], "caution": "The crystal's structure or ground state is in some doubt; see the notes after the results.", "values": {"plasma_frequency_eV": 2.98, "rms_fermi_velocity_1e5_m_per_s": 3.79, "resistivity_times_mean_free_path_1e-16_ohm_m2": 23.4, "lowest_plasma_frequency_eV": 2.69, "highest_plasma_frequency_eV": 3.23, "resistivity_times_mean_free_path_along_best_axis_1e-16_ohm_m2": 20.3, "resistivity_times_mean_free_path_along_worst_axis_1e-16_ohm_m2": 27.2}, "structure": {"cell": {"a": 7.28, "b": 4.54, "c": 7.839}, "sites": [["La", "4c", 0.0244, 0.25, 0.1948], ["Pt", "4c", 0.2848, 0.25, 0.9002], ["Ga", "4c", 0.1623, 0.25, 0.5746]], "relaxed_in": "r²SCAN", "starting_structure": "a calculated one from the Materials Project"}, "ground_state": {"method": "r²SCAN", "program": "our DFT code", "energy_above_hull_meV_per_atom": 0, "magnetic_order": "none"}, "notes_on_the_results": {"notes": ["The plasma frequency is 3.23 eV along b, 3.00 along a and 2.69 along c, with a root mean square of 2.98.", "The resistivity times λ is 20.3 × 10⁻¹⁶ Ω m² along b, 23.8 along a and 27.2 along c, with a harmonic mean of 23.4.", "The remaining notes are on the crystal's structure and ground state.", "Only estimates put some other structures of this formula higher, so one may still be lower. They rest partly on a stored DFT result in ABINIT's r²SCAN, shifted by a fit to the scale of our DFT code's r²SCAN, and partly on a structure that a learned potential relaxed, and DFT didn't."]}, "run_times": {"this_property": ["Our DFT code, r²SCAN single point with band energies, 10 runs (12 atoms, 168 k-points): from 11 s (bands at 63 k-points) to 54 s (bands at 1,215 k-points) on 16 vCPUs (AMD EPYC), summing to 4.9 min.", "BoltzTraP2, band interpolation and Boltzmann transport, 5 runs (12 atoms, 8 bands): from 3 s (63 irreducible k-points) to 35 s (2,430 irreducible k-points) on 4 vCPUs (AMD EPYC), summing to 51 s.", "Together these used 82 vCPU-minutes."]}}